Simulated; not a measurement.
{"formula": "La2Ru2Si2B", "space_group": "C2/m", "property": "electric field gradients and quadrupole couplings", "method": {"name": "r²SCAN", "program": "dft", "known_error": "In our tests on 74 crystals, 83 quadrupole couplings of various elements lay typically 10% from the measured ones, and within 25% four times in five, though small ones can be far off."}, "notes": ["The gradients are for atoms at rest. Vzz is the tensor's principal value of largest size. A coupling is the size of eQVzz/h, for the isotope's tabulated quadrupole moment Q (Stone, IAEA, INDC(NDS)-0833, 2021)."], "caution": "Some of these results are doubtful; see the notes after them.", "structure": {"cell": {"a": 11.512, "b": 4.251, "c": 7.336, "beta": 130.01}, "sites": [["La", "4i", 0.4394, 0, 0.1847], ["Ru", "4i", 0.204, 0, 0.3141], ["Si", "4i", 0.1823, 0, 0.6168], ["B", "2a", 0, 0, 0]], "relaxed_in": "r²SCAN", "starting_structure": "a calculated one from the Alexandria database"}, "values": {"sites": {"La": {"Vzz_1e21_V_per_m2": -3.25, "asymmetry": 0.39, "isotope": "139La", "quadrupole_coupling_size_MHz": 16.2, "highest_NQR_line_MHz": 3.41}, "Ru": {"Vzz_1e21_V_per_m2": 2.22, "asymmetry": 0.75, "isotope": "101Ru", "quadrupole_coupling_size_MHz": 24.7, "highest_NQR_line_MHz": 6.8}, "Si": {"Vzz_1e21_V_per_m2": 3.96, "asymmetry": 0.96}, "B": {"Vzz_1e21_V_per_m2": -1.89, "asymmetry": 0.18, "Vzz_axis": "towards a neighbouring Ru", "isotope": "11B", "quadrupole_coupling_size_MHz": 1.86, "highest_NQR_line_MHz": 0.935}}}, "ground_state": {"method": "r²SCAN", "program": "dft", "energy_above_hull_meV_per_atom": 3, "magnetic_order": "none"}, "notes_on_the_results": {"notes": ["By Löwdin's projections, B's p orbital along the axis of Vzz holds 0.89 electrons, and the two across it 0.75 each on average. These counts move charge from anions to cations, so they compare only between sites with like neighbours, and to about 0.03 electron. In our tests an imbalance of under 0.2 electron followed the gradient poorly.", "At La, Ru and Si, a coarser mesh of k-points may change the gradient by up to a quarter, or by 0.04 × 10²¹ V/m² where it is small.", "Where the asymmetry is near 1, Vzz's sign and axis say little."]}, "run_times": {"this_property": ["r²SCAN single point with electric field gradients, 2 runs (7 atoms): 11 s (1,536 k-points) and 27 s (2,880 k-points) on 16 vCPUs (AMD EPYC).", "r²SCAN single point (7 atoms, 672 k-points): 10 s on 16 vCPUs (AMD EPYC).", "Together these used 13 vCPU-minutes."]}}